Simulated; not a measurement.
{"formula": "NaBrO3", "space_group": "P2_13", "property": "sound speeds, the Debye temperature, and rough estimates of the thermal conductivity", "method": {"name": "Christoffel's equation for sound, starting from the crystal as relaxed in revPBE+D3", "program": "dft", "run_in": "revPBE+D3", "by_quantity": ["Debye temperature, longitudinal speed of sound, transverse speed of sound: revPBE+D3, from the elastic constants"], "in_general": "The elastic constants, from strained cells in the ground state's own method, give the speeds and the Debye temperature. Cahill's model gives the conductivity of a glass, and Slack's formula a rough one for the crystal, with no scattering calculated and the anharmonicity guessed from Poisson's ratio. In our test on 51 measured crystals, with r²SCAN's elastic constants, Slack's was typically off by a factor of 2.6, either way. The ground state's own program gives the stresses. Our own scripts fit the elastic constants to them, and apply the published formulas."}, "values": {"longitudinal_sound_speed_of_a_polycrystal_in_km/s": 3.96, "shear_sound_speed_of_a_polycrystal_in_km/s": 2.29, "Debye_mean_of_the_sound_speeds_in_km/s": 2.54, "highest_sound_speed_in_any_direction_in_km/s": 4.13, "lowest_sound_speed_in_any_direction_in_km/s": 2.16, "acoustic_impedance_of_a_polycrystal_in_MRayl": 12.9, "Debye_temperature_from_the_elastic_constants_in_K": 304, "least_lattice_thermal_conductivity_at_300_K_by_Cahill's_model_in_W/(m_K)": 0.72, "lattice_thermal_conductivity_at_300_K_by_Slack's_formula_in_W/(m_K)": 1.4}, "structure": {"cell": {"a": 6.749}, "sites": [["Na", "4a", 0.0766, 0.0766, 0.0766], ["Br", "4a", 0.4052, 0.4052, 0.4052], ["O", "12b", 0.0054, 0.2147, 0.4]], "relaxed_in": "revPBE+D3", "starting_structure": "a measured one from the Crystallography Open Database"}, "notes_on_the_results": {"notes": ["Sound, from the elastic constants by the DFT code's revPBE+D3: in a polycrystal 3.96 km/s lengthwise and 2.29 in shear, from a bulk modulus of 28.2 GPa, a shear modulus of 17.1 GPa and a density of 3.26 g/cm³. Its acoustic impedance is 12.9 MRayl.", "The three waves' speeds in km/s are 4.13, 2.16 and 2.16 along a. Over all directions they range from 2.16 to 4.13.", "Debye temperature: 304 K, from a mean speed of 2.54 km/s, which is over the single crystal's directions and weights the slowest waves most.", "Cahill's model gives 0.72 W/(m K) at 300 K for the conductivity that its lattice would have as a glass, which is roughly the least that it could have.", "Slack's formula gives 1.4 W/(m K) at 300 K, for 20 atoms in the primitive cell and a Grüneisen parameter of 1.49, which is only guessed from Poisson's ratio, 0.25. No scattering of phonons was calculated."]}, "run_times": {"this_calculation": ["revPBE+D3 relaxation in a fixed cell for the elastic constants, 2 runs (20 atoms, 54 k-points, 7 steps): 24 to 30 s each on 16 vCPUs.", "revPBE+D3 relaxation in a fixed cell for the elastic constants (20 atoms, 54 k-points, 3 steps): 10 s on 4 vCPUs (AMD EPYC).", "Together these used 15 vCPU-minutes."]}}